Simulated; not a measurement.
{"formula": "Na3LiTc2O6", "space_group": "C2/m", "property": "orbital make-up of the electronic states", "method": {"name": "r²SCAN, with Löwdin's projections of the states", "program": "our DFT code", "known_error": "In our tests on 61 crystals, our DFT code and VASP agreed within 0.05 eV on a centre and 1 point on a share nine times in ten, but another choice of orbitals often changes a share by 10 to 60% of itself, and typically moves a centre by 0.1 eV, or by 0.3 for an early metal's d and 0.7 for a metal's p."}, "notes": ["Our DFT code projects the states on free atoms' orbitals, made orthogonal by Löwdin's method, and our own script averages over energy, so counts and shares are approximate.", "A shell's centre is the mean energy of the middle 80% of its filled states, over all its element's atoms, and its marks are the means around their 10% and 90% points. Its count includes its share of the bonds, so a formally empty shell has one too.", "What a shell has below the lowest energy that is counted, as in the 2s bands of N, O and F, is left out, so its count can be short.", "Energies are from the valence-band top, and states are counted down to −12 eV. A shell may have gaps between its marks, so its centre is a mean and needn't be a level. Weight in a distant band can pull a mark far out, and the centre too.", "The shares of the highest filled and the lowest empty state are means over any states that are degenerate with them. Those within 0.3 eV can differ, since a flatter band nearby can outweigh that state.", "The rest of the states lies in shells that aren't named, such as most elements' outer s, or in no orbital, as between the atoms. Most metals' empty p shells aren't projected on, so their neighbours' counts and shares take in part of that weight.", "The remaining notes are on the crystal's structure and ground state.", "r²SCAN can choose the wrong magnetic order, or give one to a crystal that really has none."], "caution": "The crystal's structure or ground state is in some doubt; see the notes after the results.", "structure": {"cell": {"a": 5.272, "b": 9.142, "c": 5.608, "beta": 108.23}, "sites": [["Na", "2a", 0, 0, 0], ["Na", "4g", 0, 0.3412, 0], ["Li", "2d", 0, 0.5, 0.5], ["Tc", "4h", 0, 0.1674, 0.5], ["O", "4i", 0.2195, 0, 0.7054], ["O", "8j", 0.2442, 0.325, 0.7077]], "relaxed_in": "r²SCAN", "starting_structure": "a calculated one from the Open Quantum Materials Database"}, "values": {"filled_shells": {"Tc 4d": {"electrons_per_atom": 4.8, "centre_eV": -3.28, "lower_mark_eV": -5.9, "upper_mark_eV": -0.1}, "O 2p": {"electrons_per_atom": 5.1, "centre_eV": -3.62, "lower_mark_eV": -5.7, "upper_mark_eV": -1.6}}, "shares_within_0.3_eV_of_the_valence_band_top_percent": {"Tc 4d": 57, "O 2p": 41, "the rest": 3}, "shares_within_0.3_eV_of_the_conduction_band_bottom_percent": {"Tc 4d": 80, "O 2p": 18, "the rest": 3}, "shares_of_the_highest_filled_state_percent": {"Tc 4d": 56, "O 2p": 42, "the rest": 1}, "shares_of_the_lowest_empty_state_percent": {"Tc 4d": 83, "O 2p": 12, "the rest": 4}}, "ground_state": {"method": "r²SCAN", "program": "our DFT code", "energy_above_hull_meV_per_atom": 0, "magnetic_order": "antiferromagnetic"}, "notes_on_the_results": {"notes": ["The remaining notes are on the crystal's structure and ground state.", "Without a U, the gap in r²SCAN of a compound with moments on an open d shell can be several times too narrow."]}, "run_times": {"this_property": ["Our DFT code, r²SCAN single point with density of states (12 atoms, 180 k-points, 1,859-point k-mesh for the density of states, spin-polarised): 60 s on 16 vCPUs (AMD EPYC)."]}}